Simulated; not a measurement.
{"formula": "Fe2IrCu", "space_group": "Cmmm", "property": "band gap", "method": {"name": "HSE06, without phonons or spin–orbit coupling", "program": "dft", "known_error": "In our tests HSE06 closed several narrow gaps, of up to 0.3 eV, and an optical one of 0.75 eV. A zero can also be false where the real crystal has a lower symmetry."}, "notes": ["The remaining notes are on the crystal's structure and ground state.", "r²SCAN puts the magnetic metals Cr, Fe and Co too low in energy beside many of their compounds, so one that has been made can seem unstable, most of all where that element is among its competing phases.", "r²SCAN can give a metal moments that are too large, or that the real one lacks, and can choose the wrong order."], "values": {"band_gap_eV": 0.0}, "structure": {"cell": {"a": 5.297, "b": 6.979, "c": 2.762}, "sites": [["Fe", "4e", 0.25, 0.25, 0], ["Ir", "2c", 0.5, 0, 0.5], ["Cu", "2d", 0, 0, 0.5]], "relaxed_in": "r²SCAN", "starting_structure": "a calculated one from the Alexandria database"}, "ground_state": {"method": "r²SCAN", "program": "dft", "energy_above_hull_meV_per_atom": 89, "band_gap_eV": 0.0, "band_gap_with_spin_orbit_eV": 0.0, "magnetic_order": "antiferromagnetic"}, "run_times": {"this_property": ["HSE06 single point with band energies (8 atoms, 180 k-points, bands at 13 k-points, spin-polarised): 44 s on 16 vCPUs (AMD EPYC).", "HSE06 single point (8 atoms, 180 k-points, spin-polarised): 38 s on 16 vCPUs (AMD EPYC).", "Together these used 22 vCPU-minutes."]}}